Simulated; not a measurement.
{"material": "amorphous B₅₆Si₄₄ oxide", "family": "silicate glasses and oxynitrides", "design": {"base": "Si", "second": "B", "second_percent": 56, "third": null, "third_percent": 0, "fourth": null, "fourth_percent": 0, "nitrogen": 0}, "nominal_atomic_percent": {"B": 20.59, "O": 63.24, "Si": 16.18}, "method": "One cell of this glass, which learned potentials quenched from the melt and DFT then relaxed. One cell's values scatter about the glass's. Springs kept the hot anions from pairing. So fast a quench leaves more disorder than a real glass has, and the composition may really crystallise or unmix. VASP then calculated the cells in r²SCAN+rVV10 at one k-point, without spin. A cell counts as relaxed if no force is over 0.15 eV/Å. A learned potential proposes how the ions follow a strain or a field, and directions in which it slides are pinned. That can leave one cell's modulus a fifth too high. The moduli are Voigt's averages, an upper bound. Neighbours are counted within 1.32 times the cation's usual distance to its three nearest anions, and their means are over the cations. The mean bond length averages each kind of bond's median. The formation energy is from the elements' crystals and molecules, whose runs had their own cutoff and k-meshes, with no correction. The electrons' responses are plain r²SCAN's. The spectrum is of independent electrons on a finer mesh, with the empty bands raised by HSE06's shift. Tauc's line is fitted where α is 30,000 to 200,000 per cm, and no gap is given where it ends well below the cells' lowest transitions. The index is at 633 nm, from ε∞ in a finite field, with that spectrum's dispersion.", "check_against_measurements": {"summary": "Against measurements on dense films and bulk glasses of oxides and oxynitrides, this method's mean error, and its root-mean-square error in a change, were: density 1% low and 5% (45 cases); Young's modulus 18% low and 21% (29 cases); index 1% high and 3% (34 cases); dielectric constant κ 3% low and 37% (76 cases); Tauc gap 13% low and 23% (31 cases, and 1 with no value). Over amorphous materials of all sorts, they were 1% high and 2% for 50 bond lengths, and 1% high and 13% for 53 coordination numbers. No formation energy or thermal conductivity was compared.", "properties": {"density": {"bar": "met", "least_change_taken_as_resolved": "12%"}, "Young's modulus": {"bar": "missed, with an error in a change of 21% (23% among films), against a bar of 11% and 64% for predicting no change", "least_change_taken_as_resolved": "26%"}, "refractive index": {"bar": "missed, with an error in a change of 4.1% among films, against a bar of 3.5% and 19% for predicting no change", "least_change_taken_as_resolved": "7%"}, "dielectric constant κ": {"bar": "missed, with an error in a change of 37% (45% among films), against a bar of 15% and 90% for predicting no change", "least_change_taken_as_resolved": "57%"}, "Tauc gap": {"bar": "missed, with an error in a change of 23%, against a bar of 9% and 39% for predicting no change", "least_change_taken_as_resolved": "26%"}, "mean bond length": {"bar": "missed, with an error in a change of 2.7% among films, against a bar of 2% and 22% for predicting no change", "least_change_taken_as_resolved": "4%"}, "mean coordination number": {"bar": "missed, with an error in a change of 13% (15% among films), against a bar of 10% and 69% for predicting no change", "least_change_taken_as_resolved": "17%"}}}, "atoms_in_the_cell": {"B": 20, "O": 62, "Si": 16}, "density_g_per_cm3": 2.042, "youngs_modulus_gpa": 41.837, "mean_coordination": 3.417, "mean_bond_length_angstrom": 1.498, "formation_energy_ev_per_atom": -2.736, "bulk_modulus_gpa": 26.012, "shear_modulus_gpa": 16.98, "failures": [], "structure_from_the_learned_potential": {"cubic_cell_side_angstrom": 11.026, "positions_angstrom": {"B": [[3.878, 0.98, 2.861], [5.867, 3.938, 2.531], [5.698, 8.249, 8.014], [7.473, 6.438, 1.373], [8.803, 2.569, 3.847], [2.92, 10.438, 4.379], [0.381, 8.778, 1.56], [6.008, 7.968, 2.726], [3.289, 1.283, 0.425], [6.635, 2.676, 0.553], [2.22, 7.229, 1.229], [8.726, 1.272, 8.482], [1.022, 4.356, 1.063], [4.881, 10.564, 8.963], [6.382, 9.952, 1.431], [0.712, 10.289, 5.425], [8.986, 4.225, 5.631], [2.617, 3.283, 4.461], [10.458, 3.842, 10.381], [4.968, 2.873, 7.163]], "O": [[10.205, 9.497, 8.067], [8.28, 9.749, 3.697], [0.939, 10.876, 6.629], [3.517, 4.19, 4.709], [3.867, 4.825, 10.519], [6.486, 0.222, 5.031], [7.724, 5.066, 9.202], [2.665, 0.095, 0.157], [10.624, 9.463, 2.428], [10.18, 3.944, 9.06], [8.56, 5.695, 1.706], [2.291, 4.28, 1.539], [9.344, 5.288, 4.853], [9.889, 1.102, 7.8], [8.787, 4.5, 6.942], [0.057, 4.901, 1.866], [9.275, 3.366, 2.874], [5.684, 8.304, 4.01], [5.717, 8.801, 1.692], [1.579, 8.192, 1.959], [9.879, 7.236, 6.704], [7.557, 7.121, 5.525], [6.748, 3.188, 1.819], [5.508, 9.376, 8.75], [5.832, 3.214, 10.639], [3.347, 2.228, 10.476], [4.59, 1.594, 3.884], [0.725, 3.883, 10.831], [3.856, 10.613, 5.362], [8.777, 2.971, 5.155], [0.926, 0.207, 9.162], [8.064, 2.477, 8.512], [1.716, 9.86, 4.618], [3.393, 6.644, 1.592], [10.989, 8.682, 0.256], [6.969, 10.063, 0.208], [5.095, 6.136, 5.257], [1.742, 2.443, 4.293], [8.591, 7.605, 9.022], [6.731, 6.835, 2.469], [6.098, 7.098, 8.649], [6.096, 4.066, 3.873], [5.597, 0.532, 9.586], [3.562, 10.774, 8.704], [8.406, 1.309, 3.54], [8.216, 0.216, 9.189], [9.419, 3.73, 0.249], [2.077, 8.956, 9.741], [4.857, 1.612, 6.633], [0.143, 7.263, 8.984], [1.675, 6.76, 0.045], [6.446, 10.952, 2.377], [4.484, 3.22, 8.38], [7.137, 6.759, 0.09], [3.909, 1.556, 1.623], [5.529, 8.318, 6.662], [7.382, 1.587, 0.262], [10.445, 10.09, 5.039], [5.54, 3.854, 6.401], [9.769, 7.683, 4.124], [3.151, 10.881, 3.096], [4.822, 4.574, 1.972]], "Si": [[4.973, 0.76, 5.256], [7.394, 6.626, 9.512], [9.923, 7.912, 8.163], [9.131, 6.825, 5.327], [8.668, 3.988, 8.45], [9.534, 4.425, 1.726], [2.297, 10.561, 9.686], [7.397, 0.079, 3.687], [5.087, 4.564, 5.036], [4.379, 3.37, 9.974], [9.818, 9.26, 3.803], [3.605, 5.098, 1.079], [7.054, 0.355, 10.304], [5.995, 7.464, 5.369], [10.97, 10.917, 7.908], [0.935, 7.917, 10.209]]}}, "structure_relaxed_by_dft": {"cubic_cell_side_angstrom": 11.046, "positions_angstrom": {"B": [[3.904, 0.978, 2.87], [5.883, 3.954, 2.541], [5.717, 8.275, 8.026], [7.489, 6.438, 1.378], [8.812, 2.564, 3.84], [2.928, 10.461, 4.39], [0.383, 8.792, 1.568], [6.008, 7.969, 2.725], [3.314, 1.295, 0.431], [6.658, 2.685, 0.562], [2.235, 7.248, 1.236], [8.732, 1.272, 8.511], [1.028, 4.371, 1.047], [4.885, 10.592, 8.984], [6.376, 9.961, 1.44], [0.7, 10.314, 5.431], [8.993, 4.222, 5.639], [2.631, 3.286, 4.451], [10.474, 3.859, 10.388], [4.991, 2.873, 7.187]], "O": [[10.221, 9.516, 8.08], [8.291, 9.766, 3.684], [0.917, 10.908, 6.636], [3.523, 4.198, 4.713], [3.901, 4.847, 10.537], [6.497, 0.205, 5.041], [7.722, 5.079, 9.209], [2.677, 0.111, 0.151], [10.637, 9.468, 2.435], [10.177, 3.965, 9.067], [8.581, 5.7, 1.716], [2.299, 4.3, 1.523], [9.372, 5.292, 4.875], [9.898, 1.102, 7.827], [8.764, 4.493, 6.948], [0.059, 4.906, 1.857], [9.3, 3.361, 2.87], [5.692, 8.309, 4.012], [5.715, 8.802, 1.687], [1.581, 8.203, 1.97], [9.882, 7.248, 6.724], [7.569, 7.12, 5.521], [6.768, 3.206, 1.828], [5.514, 9.411, 8.744], [5.863, 3.226, 10.66], [3.372, 2.252, 10.512], [4.603, 1.597, 3.907], [0.727, 3.908, 10.829], [3.859, 10.638, 5.38], [8.79, 2.967, 5.153], [0.924, 0.206, 9.178], [8.07, 2.479, 8.542], [1.71, 9.904, 4.621], [3.413, 6.66, 1.59], [11.015, 8.698, 0.258], [6.972, 10.084, 0.22], [5.102, 6.147, 5.272], [1.774, 2.434, 4.261], [8.616, 7.609, 9.047], [6.734, 6.833, 2.468], [6.119, 7.128, 8.673], [6.108, 4.088, 3.886], [5.601, 0.535, 9.621], [3.563, 10.801, 8.725], [8.389, 1.313, 3.53], [8.221, 0.215, 9.22], [9.439, 3.743, 0.245], [2.078, 8.984, 9.768], [4.891, 1.608, 6.658], [0.149, 7.287, 9.002], [1.685, 6.778, 0.047], [6.429, 10.957, 2.393], [4.521, 3.223, 8.407], [7.164, 6.76, 0.091], [3.941, 1.555, 1.63], [5.559, 8.329, 6.669], [7.395, 1.586, 0.275], [10.452, 10.099, 5.045], [5.537, 3.858, 6.409], [9.781, 7.696, 4.138], [3.177, 10.896, 3.103], [4.824, 4.573, 1.984]], "Si": [[4.99, 0.756, 5.279], [7.408, 6.639, 9.532], [9.942, 7.927, 8.182], [9.146, 6.833, 5.34], [8.661, 3.996, 8.46], [9.552, 4.428, 1.73], [2.3, 10.589, 9.707], [7.399, 0.07, 3.688], [5.09, 4.574, 5.047], [4.409, 3.385, 9.999], [9.824, 9.271, 3.805], [3.625, 5.111, 1.079], [7.06, 0.354, 10.335], [6.007, 7.474, 5.375], [10.983, 10.94, 7.926], [0.945, 7.934, 10.23]]}}, "run_times": ["melt and quench on the learned potential PET-MAD-S 1.6, 6 runs (98 to 103 atoms): 3,578 to 7,460 s each on 4 vCPUs (AMD EPYC, Intel Xeon).", "r²SCAN+rVV10 relaxation in VASP, 6 runs (98 to 103 atoms): 198 to 1,278 s each on 16 vCPUs (AMD EPYC, Intel Xeon).", "r²SCAN response to a field in VASP, 4 runs (98 to 103 atoms): 693 to 1,843 s each on 16 vCPUs (AMD EPYC, Intel Xeon).", "r²SCAN+rVV10 force constants in VASP, 4 runs (98 to 103 atoms): 379 to 699 s each on 16 vCPUs (AMD EPYC, Intel Xeon).", "r²SCAN+rVV10 elastic constants in VASP, 6 runs (98 to 103 atoms): 739 to 949 s each on 16 vCPUs (AMD EPYC, Intel Xeon).", "HSE06 levels in VASP, 4 runs (98 to 103 atoms): 91 to 173 s each on 16 vCPUs (AMD EPYC, Intel Xeon).", "r²SCAN optical spectrum in VASP, 4 runs (98 to 103 atoms): 321 to 542 s each on 16 vCPUs (AMD EPYC, Intel Xeon).", "r²SCAN response to a field in VASP (again, by damped steps, as the Born charges had missed their sum rule), 2 runs (98 atoms): 947 to 1,131 s each on 16 vCPUs (AMD EPYC, Intel Xeon)."]}